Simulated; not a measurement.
{"formula": "ZnV0.25Al1.75O4", "space_group": "I4_1/amd", "property": "random alloy", "of": {"alloy": "Zn(V1-xAlx)2O4", "x": 0.875}, "method": {"name": "r²SCAN+U (U = 1 eV on V) on a special quasirandom cell of 56 atoms, at 0 K and without the entropy of mixing; the gap is HSE06's without spin–orbit coupling, from that cell's highest filled level to its lowest empty one", "program": "The DFT code, and icet 4.0 for the arrangement", "known_error": "In our tests on seven magnetic oxides of Ti or V, HSE06's gap was 0.9 to 2.2 eV wider than the measured one."}, "notes": ["The gap is that of one small arrangement, whose outermost levels may lie on a few atoms, so it can differ in a larger cell.", "In our tests two codes' mixing energies differed by up to 1.3 meV per atom, which here would be 0.04 eV in the interaction parameter.", "r²SCAN+U can choose the wrong magnetic order for an end member, or give one to a crystal that really has none.", "The cell holds only 2 V atoms, so it is a rough stand-in for a random alloy.", "The distances are means over each shared site's 6 nearest atoms.", "The formation energy is relative to hcp Zn, fcc Al, V's fitted energy and O₂'s fitted energy."], "structure": {"origin_choice": 2, "cell": {"a": 5.75, "c": 8.108}, "sites": [["Zn", "4a", 0, 0.75, 0.125], [{"V": 0.125, "Al": 0.875}, "8d", 0, 0, 0.5], ["O", "16h", 0, 0.0276, 0.2635]], "relaxed_in": "r²SCAN+U", "starting_structure": "one between the relaxed ZnV2O4 and ZnAl2O4, both begun in the structure of ZnV2O4, which is a measured one from the Crystallography Open Database"}, "values": {"band_gap_eV": 3.3, "mixing_energy_meV_per_atom": 6.9, "interaction_parameter_eV_per_shared_site": 0.221, "formation_energy_eV_per_atom": -2.894, "net_spin_moment_μB_per_atom": 0.0, "mean_sizes_of_spin_moments_in_atomic_spheres_μB": {"V": 1.52}, "density_g_per_cm3": 4.69, "volume_Å3_per_atom": 9.57, "volume_above_vegards_law_percent": 0.1, "mean_nearest_neighbour_distances_Å": {"V–O": 2.01, "Al–O": 1.91}}, "ground_state": {"method": "r²SCAN+U", "program": "dft", "energy_above_hull_meV_per_atom": 7}, "notes_on_the_results": {"notes": ["The cell's spins were started in the antiferromagnetic order that was found for ZnV2O4, with its ions' orbitals filled as in the end members. No other start was tried, so a lower state may exist, and a real alloy's spins may be disordered. The mixing energy is taken from each end member's own lowest state, which for ZnAl2O4 has no moments.", "The search for the arrangement kept half of the Al atoms on the sites of each direction of spin, as a random alloy has them on average.", "The structure is the supercell's average, in ZnV2O4's symmetry, and the atoms lie up to 0.13 Å from its sites. A learned potential took the relaxation's first steps, and DFT finished it."]}, "run_times": {"this_property": ["r²SCAN+U single point (14 atoms, 4×4×4 k-mesh, spin-polarised): 6 s on 4 vCPUs (AMD EPYC 9R45).", "r²SCAN+U search for the lowest filling of the orbitals, 3 runs (spin-polarised, light settings): from 15 s (28 atoms, 8 k-points) to 2.3 min (14 atoms, 16 k-points) on 4 vCPUs (Intel Xeon), summing to 4.6 min.", "r²SCAN+U single point, 15 runs: from 5 s (14 atoms, 4×4×4 k-mesh, light settings) to 64 s (14 atoms, 4×4×4 k-mesh, spin-polarised) on 4 vCPUs, summing to 6.3 min.", "r²SCAN+U single point, 2 runs (spin-polarised): 12 s (28 atoms, 32 k-points, light settings) and 5.0 min (56 atoms, 96 k-points) on 16 vCPUs.", "r²SCAN+U relaxation, 3 runs (14 atoms, 5×5×5 k-mesh, spin-polarised): from 17 s (3 steps) to 49 s (10 steps) on 4 vCPUs (Intel Xeon), summing to 1.8 min.", "r²SCAN+U relaxation, 2 runs (spin-polarised, 2 steps): 4 s (14 atoms, 288 k-points) and 4 s (28 atoms, 150 k-points) on one H100 GPU.", "r²SCAN+U relaxation, 2 runs (spin-polarised): 30 s (28 atoms, 36 k-points, 9 steps) and 12 min (56 atoms, 3×3×3 k-mesh, 7 steps) on 16 vCPUs (Intel Xeon).", "r²SCAN+U single point with band energies, 3 runs (28 atoms, 150 k-points, spin-polarised): from 41 s (bands at 10 k-points) to 87 s (bands at 54 k-points) on 4 vCPUs (AMD EPYC 9R45), summing to 2.9 min.", "r²SCAN+U single point with band energies, 2 runs (56 atoms, 96 k-points, spin-polarised): 13 min (bands at 110 k-points) and 16 min (bands at 52 k-points) on 16 vCPUs (Intel Xeon).", "The learned potential PET-MAD, first guess at the structure, which DFT may not use (28 atoms): 21 s on 4 vCPUs (AMD EPYC).", "r²SCAN single point, 4 runs: from 7 s (14 atoms, 7×7×7 k-mesh) to 26 s (28 atoms, 36 k-points, spin-polarised) on 4 vCPUs (AMD EPYC), summing to 66 s.", "r²SCAN relaxation, 3 runs (28 atoms, 36 k-points): from 7 s (2 steps) to 11 s (6 steps) on 16 vCPUs (AMD EPYC), summing to 28 s.", "r²SCAN single point with band energies, 2 runs (14 atoms, 7×7×7 k-mesh): 6 s (bands at 2 k-points) and 7 s (bands at 32 k-points) on 4 vCPUs (AMD EPYC).", "The learned potential PET-OMat, relaxations of the shaken end members, with the choice of their supercell (56 atoms): 42 s on 4 vCPUs (AMD EPYC).", "icet and the learned potential PET-OMat, search for a special quasirandom structure, and its relaxation to start DFT from, 2 runs (56 atoms): 44 s to 3.6 min each on 4 vCPUs (AMD EPYC).", "r²SCAN+U relaxation, unconverged (56 atoms, 3×3×3 k-mesh, spin-polarised, 6 steps): 4.4 min on 16 vCPUs (Intel Xeon).", "HSE06 single point with band energies (56 atoms, 3×3×3 k-mesh, bands at 4 k-points, spin-polarised): 16 min on 32 vCPUs (Intel Xeon).", "Together these used 24 vCPU-hours and 8 s of an H100.", "Its runs, timed or not, include those on its pure end members."]}}